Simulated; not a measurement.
{"formula": "InSb", "space_group": "F-43m", "property": "a dopant's or impurity's charge states, levels and formation energy", "of": {"defect": "As on Sb's site"}, "series": ["Guests on Sb's site in InSb (F-43m)", "As on Sb's site in different crystals"], "results": {"r²SCAN+rVV10": {"method": {"name": "r²SCAN+rVV10 supercell at one k-point, searched from several starting structures in PBEsol, corrected for its size, and set against HSE06's band edges, with the energies of the states that are stable or nearly so from a larger supercell of 128 atoms at four k-points", "program": "VASP 6.6.1 for the supercells and the alignment of the band edges, and our DFT code for the host's permittivities, gap in HSE06 and competing phases, with our own scripts for the search, the relaxations and the size correction", "known_error": "As it's run here, against 16 measured levels of s and p elements on a site (12 in Si or Ge), this method was 0.09 eV off on average, or 7% of the gap (34% at worst), where guessing mid-gap is 31% off. That passed our mark. It gave no value for 2 more. For impurities of all sorts it missed our pass mark in Ge, since it lacked over a fifth of the levels and it often mistook the change from one guest to another: 29 levels were 24% of the gap off on average, and mostly too high. The tests of the method as it's run here weren't blind: the calculation, and our rules for which values count, were refined after results on those cases had been seen, though nothing was fitted to them. Formation energies were checked only for 8 interstitial 3d metals in Si, and were 0.43 eV (16%) from measured ones on average, and mostly too low.", "formation_energies": "They are VASP's, all raised by 0.01 eV, which is our DFT code's difference from it on single points at a charge of 0, each with its own elements. That is because VASP's PAW files here are lighter."}, "values": {"host_band_gap_in_HSE06_eV": 0.36, "stable_charges": [0], "transition_levels": [], "formation_energy_with_fermi_level_at_valence_band_top_eV": {"0": 0.14}, "formation_energy_with_fermi_level_in_mid_gap_eV": 0.14, "growth_for_these_energies": {"favours_the_defect": "most", "chemical_potentials_from_elements_at_0_K_eV": {"As": -0.32, "Sb": 0.0}, "in_equilibrium_with": ["solid InAs from the Materials Project"]}}, "bader_charges": {"method": "Bader's partition of r²SCAN+rVV10's density in our DFT code, on VASP's structures and spins, in units of e. They are usually much smaller than formal charges.", "by_the_cell's_charge": {"0": {"guest": -0.8, "atom_that_it_replaces": -0.53, "nearest_neighbours": [{"element": "In", "count": 4, "mean_charge": 0.61, "in_the_perfect_crystal": 0.53}]}}}, "second_code": {"method": "Our DFT code repeated the stable states in r²SCAN+rVV10 as single points on VASP's structures and spins, with its own PAW files and its own energies of the elements. It then searched each for a lower electronic state, with the spin free and the atoms held. The structures, the band edges, any change in a larger supercell and any hydrogen-like estimate are taken from the first calculation, so those aren't checked.", "formation_energy_from_the_elements_in_mid_gap": {"VASP_eV": -0.19, "dft_eV": -0.18, "difference_as_percent": 5.3}, "search_by_charge": {"0": "It found no state more than 0.05 eV lower."}}}, "HSE06": {"method": {"name": "HSE06 supercell at one k-point, with the atoms relaxed from where r²SCAN+rVV10 left them after a search in PBEsol, and corrected for its size, with r²SCAN+rVV10's changes of energy in a larger supercell of 128 atoms at four k-points", "program": "Our DFT code, after the semilocal runs in VASP 6.6.1, with our own scripts for the search, the relaxations and the size correction", "known_error": "As it's run here, against 18 measured levels of s and p elements on a site (13 in Si or Ge), this method was 0.08 eV off on average, or 9% of the gap (36% at worst), and mostly too high, where guessing mid-gap is 32% off. That passed our mark. For impurities of all sorts it missed our pass mark in Ge, since it lacked over a fifth of the levels and it often mistook the change from one guest to another: 30 levels were 24% of the gap off on average, and mostly too high. The tests of the method as it's run here weren't blind: the calculation, and our rules for which values count, were refined after results on those cases had been seen, though nothing was fitted to them."}, "values": {"host_band_gap_eV": 0.36, "stable_charges": [0], "transition_levels": []}}, "DD-RSH-CAM": {"method": {"name": "DD-RSH-CAM supercell at one k-point, with the atoms relaxed from where r²SCAN+rVV10 left them after a search in PBEsol, and corrected for its size, with r²SCAN+rVV10's changes of energy in a larger supercell of 128 atoms at four k-points", "program": "Our DFT code, after the semilocal runs in VASP 6.6.1, with our own scripts for the search, the relaxations and the size correction", "known_error": "As it's run here, against 16 measured levels of s and p elements on a site (13 in Si or Ge), this method was 0.10 eV off on average, or 10% of the gap (42% at worst), and mostly too high, where guessing mid-gap is 31% off. That passed our mark. It gave no value for 2 more. For impurities of all sorts it missed our pass mark in Ge, since it lacked over a fifth of the levels and it often mistook the change from one guest to another: 30 levels were 23% of the gap off on average, and mostly too high. The tests of the method as it's run here weren't blind: the calculation, and our rules for which values count, were refined after results on those cases had been seen, though nothing was fitted to them."}, "values": {"host_band_gap_eV": 0.44, "stable_charges": [0], "transition_levels": []}}}, "agreement": "The functionals r²SCAN+rVV10, HSE06 and DD-RSH-CAM agree that this defect stays neutral, with no donor or acceptor level. These results aren't independent: the hybrids start from r²SCAN+rVV10's structures and spins, or from each other's, and try no other charge, and r²SCAN+rVV10 takes HSE06's band edges.", "formation_energy_from_the_elements_in_mid_gap": {"about": "The guest comes from its element at 0 K, and any atom that it replaces returns to its own, so no compound limits their chemical potentials. The Fermi level is in the middle of HSE06's gap, and each method has its own lowest charge there. The elements have r²SCAN's structures and magnetic orders in each method, but for weak moments and moves worth under 0.05 eV, and any change that r²SCAN found in a larger supercell is added in each. Unless it's noted otherwise, the r²SCAN and rev-vdW-DF2 values are VASP's, shifted by our DFT code's difference from it on single points in r²SCAN. The HSE06 value comes from the same code and supercells as its levels, with no dispersion forces. The rev-vdW-DF2 value comes from single points in VASP on r²SCAN's structures and spins, at each charge within 0.5 eV of the lowest in r²SCAN. HSE06's and rev-vdW-DF2's formation energies haven't been checked against measurements.", "r²SCAN+rVV10": {"program": "VASP, shifted towards our DFT code", "charge": 0, "energy_eV": -0.18}, "HSE06": {"program": "our DFT code", "charge": 0, "energy_eV": -0.15, "by_charge_with_fermi_level_at_valence_band_top_eV": {"0": -0.15}}, "rev-vdW-DF2": {"program": "VASP, shifted towards our DFT code", "charge": 0, "energy_eV": -0.28}, "agreement": {"on_the_sign": "they agree", "spread_eV": 0.13, "spread_as_percent_of_the_mean_size": 64}}, "explaining_quantities": {"about": "These are for the first supercell, and the charges that came out stable, except those whose energy is only an estimate. Each functional relaxes from the last one's structure, and stops once it's predicted to gain under 8 meV more (16 in r²SCAN, after its first step), so distances may be a few hundredths of an Å off its own minimum, or still the last one's. One k-point can split bonds that should be equal, by as much as 6% for a soft centre in a narrow gap, and so a splitting of that size doesn't show a real distortion. A guest's move off its site may be false too. Orbitals are Kohn–Sham ones at the supercell's one k-point, which misses the band edges, and count from that functional's own valence-band top with no correction for the cell's charge, so they aren't transition levels. The nearest atoms needn't all be bonded.", "host_band_edges_on_r²SCAN+rVV10's_structure_with_the_mean_potentials_aligned": {"r²SCAN+rVV10": {"valence_band_top_eV": 0.0, "conduction_band_bottom_eV": 0.11}, "HSE06": {"valence_band_top_eV": -0.2, "conduction_band_bottom_eV": 0.16}}, "host_static_permittivity_in_HSE06_principal_values": [16.0, 16.0, 16.0], "r²SCAN+rVV10": {"moments_and_shares": "within VASP's atomic spheres", "nearest_atoms_of_the_replaced_atom_Å": {"In": [2.82, 2.82, 2.82, 2.82]}, "by_charge": {"0": {"no_atom_moved_in_this_functional": true, "nearest_atoms_Å": {"In": [2.7, 2.69, 2.7, 2.7]}, "guest_off_its_site_Å": 0.01, "largest_move_of_a_host_atom_Å": 0.13, "the_cell's_moment_μB": 0, "highest_filled_orbital": {"eV": -0.12, "percent_on_the_guest": 2}, "lowest_empty_orbital": {"eV": 1.11, "percent_on_the_guest": 8}}}}, "HSE06": {"moments_and_shares": "Hirshfeld's and Voronoi's, in our DFT code", "nearest_atoms_of_the_replaced_atom_Å": {"In": [2.82, 2.82, 2.82, 2.82]}, "by_charge": {"0": {"no_atom_moved_in_this_functional": true, "nearest_atoms_Å": {"In": [2.7, 2.69, 2.7, 2.7]}, "guest_off_its_site_Å": 0.01, "largest_move_of_a_host_atom_Å": 0.13, "the_cell's_moment_μB": 0, "highest_filled_orbital": {"eV": -0.18, "percent_on_the_guest": 2}, "lowest_empty_orbital": {"eV": 1.46, "percent_on_the_guest": 7}}}}, "DD-RSH-CAM": {"moments_and_shares": "Hirshfeld's and Voronoi's, in our DFT code", "nearest_atoms_of_the_replaced_atom_Å": {"In": [2.82, 2.82, 2.82, 2.82]}, "by_charge": {"0": {"no_atom_moved_in_this_functional": true, "nearest_atoms_Å": {"In": [2.7, 2.69, 2.7, 2.7]}, "guest_off_its_site_Å": 0.01, "largest_move_of_a_host_atom_Å": 0.13, "the_cell's_moment_μB": 0, "highest_filled_orbital": {"eV": -0.16, "percent_on_the_guest": 2}, "lowest_empty_orbital": {"eV": 1.48, "percent_on_the_guest": 7}}}}}, "structure": {"host": {"relaxed_in": "r²SCAN+rVV10", "relaxed_by": "our DFT code", "cell": {"a": 6.521}, "sites": [["In", "4a", 0, 0, 0], ["Sb", "4c", 0.25, 0.25, 0.25]], "starting_structure": "a measured one from the Crystallography Open Database"}, "defect_in_r²SCAN+rVV10": {"supercell_vectors_Å": [[9.781, 0.0, -9.781], [0.0, 9.781, -9.781], [9.781, 9.781, 0.0]], "the_16_nearest_atoms_from_the_guest_by_charge_Å": {"0": [["In", -1.55, -1.56, -1.56], ["In", 1.56, 1.55, -1.56], ["In", -1.56, 1.56, 1.56], ["In", 1.56, -1.56, 1.55], ["Sb", -3.24, 0.0, 3.24], ["Sb", -3.23, -3.25, 0.0], ["Sb", -3.24, -0.01, -3.24], ["Sb", 0.01, -3.24, 3.24], ["Sb", 0.0, 3.24, 3.24], ["Sb", 3.24, 0.0, -3.24], ["Sb", 3.24, -3.24, 0.0], ["Sb", -3.24, 3.24, 0.0], ["Sb", 0.0, -3.25, -3.24], ["Sb", 0.01, 3.24, -3.25], ["Sb", 3.25, 3.24, -0.01], ["Sb", 3.25, -0.01, 3.24]]}}}, "notes": {"on all the methods": ["Charges from +2 to −2 were calculated, in a supercell of 54 atoms whose images lie 13.8 Å apart. There, at one mean-value k-point, away from Γ, VASP relaxed 18 defect structures with PBEsol, and then, with r²SCAN+rVV10, the best at each charge that the defect held. A relaxation stops, often at its first step in the second functional, once it is predicted to gain under 4 meV more in the first or 8 meV in the second (16 after its first step), and that gain is counted. One that runs out of steps may have up to 50 meV left. The size correction (after Kumagai and Oba) uses a static permittivity of 16.0, from our DFT code's perturbation theory with HSE06. That permittivity may not be converged. Of the structures in PBEsol, 4 began from random distortions, at a charge of 0. Where PBEsol left other forms near the best there, the lowest few were relaxed in r²SCAN+rVV10 too. That stage found no clearly lower state that is counted.", "At a charge of 0, it has 4 In at 2.70 Å, where Sb had 4 In at 2.82 Å.", "An electron that might trap itself beside it wasn't sought.", "Only the nearest neighbours are listed, so longer bonds may be left out.", "Every value leaves out spin–orbit coupling.", "The host was relaxed with its symmetry kept. On a coarser k-mesh that both codes took, VASP's gap with the supercell's PAW files differs from our DFT code's in HSE06 by +0.021 eV (+5.8%), and in DD-RSH-CAM by +0.098 eV (+22.5%). The conduction-band bottom is set by our DFT code's gap, so depths below it from VASP's cells would change by as much against VASP's own.", "DD-RSH-CAM's share of exact exchange comes from the electronic permittivity in HSE06, since r²SCAN nearly closes the gap, and wasn't made self-consistent. Fitted to the screening in the random-phase approximation on r²SCAN's bands, its inverse range is 1.12 Å⁻¹.", "Spin–orbit coupling closes the host's gap in r²SCAN, or nearly does, and may invert its bands, so that gap's change may understate how far the edges move.", "The search can still miss a lower structure. In 91 settled defects of a random sample, twelve further random starting structures at each charge that they held lowered the least energy at some Fermi level by over 0.1 eV in 11, in r²SCAN's first supercell. The median of those falls was 0.4 eV (17% of the gap), and the largest 1.9 eV. Counting unstable charges too, 27 of 424 states fell by over 0.1 eV. This record's values include no such further random structures.", "To scale any error here, 0.1 eV is 28% of this crystal's gap in HSE06. The tests and other runs of ours that the methods' notes cite mostly used earlier builds of the programs."], "on r²SCAN+rVV10": ["Aligned by the mean electrostatic potential, HSE06's valence-band top lies 0.20 eV below r²SCAN+rVV10's, and its conduction-band bottom 0.05 eV above r²SCAN+rVV10's, whose gap is 0.11 eV with the supercell's settings. Spin–orbit coupling is left out, and may narrow that gap by up to a few tenths of an eV. Unless it is said below, a deep level stays put while those edges move, so its depth changes by that edge's shift.", "With r²SCAN+rVV10, VASP also relaxed the states that are stable or nearly so in a larger supercell, of 128 atoms whose images lie 18.4 Å apart, and corrected them likewise. That changed their energies by −0.02 eV at 0. In that cell they and the perfect crystal were last relaxed with four k-points in place of one, which by itself changed their energies by up to 0.01 eV. The results include those changes, while the structures are the first cell's. Any other charge takes the change of the nearest one that was repeated. Counting from the valence-band top, the first cell alone gave no level in the gap.", "The defect is neutral at every Fermi level, with no level in the gap.", "With the Fermi level at the valence-band top, the formation energy is 1.54 eV at a charge of −1 and 3.11 eV at −2. By these runs those charges are never stable, and in a larger cell the defect may not keep them.", "The chemical potentials rest on energies at 0 K in r²SCAN+rVV10, by our DFT code, of the elements, the host and any competing phases, each relaxed within its symmetry and searched for lower magnetic states in small cells. Those phases were picked from lists of known and predicted crystals by earlier calculations and learned potentials' estimates, so one may have been missed. Unmeasured cells that seem to be only the host with a little of the guest weren't counted.", "The formation energy depends only on the difference between the two chemical potentials, and other pairs may give the same."], "on HSE06": ["Our DFT code then relaxed the perfect cell and three of the defect's structures in HSE06, on the same lattice but without dispersion forces. The perfect cell's atoms hardly moved. The valence-band top is the perfect cell's highest level, moved by HSE06's step from its k-point to the true top, and the gap of 0.4 eV is HSE06's by our DFT code. Spin–orbit coupling is left out, and may narrow that gap by up to a few tenths of an eV.", "At each structure's end our DFT code searched for a lower electronic state, with the net spin free. The atoms were held in that search, so it can miss a state that is lower only once they have moved. For the states that count it found none more than 0.03 eV lower.", "With r²SCAN+rVV10, VASP also relaxed the states that are stable or nearly so in a larger supercell, of 128 atoms whose images lie 18.4 Å apart, and corrected them likewise. That changed their energies by −0.02 eV at 0. In that cell they and the perfect crystal were last relaxed with four k-points in place of one, which by itself changed their energies by up to 0.01 eV. HSE06 wasn't run in that cell, and its energies at those charges are given the same changes. Any other charge takes the change of the nearest one that was repeated.", "The defect is neutral at every Fermi level, with no level found in the gap. No positive state was found to be stable in the gap. No negative state was found to be stable in the gap.", "Counting from the valence-band top, the study from r²SCAN+rVV10's energies, in the same gap, has no level in the gap.", "The defect's own relaxation in HSE06 gained 0.00 eV at 0, 0.00 eV at −1 and 0.00 eV at −2."], "on DD-RSH-CAM": ["Our DFT code then relaxed the perfect cell and three of the defect's structures in DD-RSH-CAM, on the same lattice but without dispersion forces. The perfect cell's atoms hardly moved. The valence-band top is the perfect cell's highest level, moved by DD-RSH-CAM's step from its k-point to the true top, and the gap of 0.4 eV is DD-RSH-CAM's by our DFT code. Spin–orbit coupling is left out, and may narrow that gap by up to a few tenths of an eV. DD-RSH-CAM's share of exact exchange falls from 100% at short range to 7% at long range, which is the inverse of the crystal's electronic permittivity, and is half way between at 0.4 Å.", "At each structure's end our DFT code searched for a lower electronic state, with the net spin free. The atoms were held in that search, so it can miss a state that is lower only once they have moved. For the states that count it found none more than 0.03 eV lower.", "With r²SCAN+rVV10, VASP also relaxed the states that are stable or nearly so in a larger supercell, of 128 atoms whose images lie 18.4 Å apart, and corrected them likewise. That changed their energies by −0.02 eV at 0. In that cell they and the perfect crystal were last relaxed with four k-points in place of one, which by itself changed their energies by up to 0.01 eV. DD-RSH-CAM wasn't run in that cell, and its energies at those charges are given the same changes. Any other charge takes the change of the nearest one that was repeated.", "The defect is neutral at every Fermi level, with no level found in the gap. No positive state was found to be stable in the gap. No negative state was found to be stable in the gap.", "Counting from the valence-band top, the study from r²SCAN+rVV10's energies, in HSE06's gap of 0.4 eV, has no level in the gap.", "The defect's own relaxation in DD-RSH-CAM gained 0.00 eV at 0, 0.00 eV at −1 and 0.00 eV at −2."]}, "run_times": ["HSE06 single point, with a search for lower states, in our DFT code (54 atoms): 195 s on 8 vCPUs (AMD EPYC).", "HSE06 relaxation, with a search for lower states, in our DFT code, 4 runs (54 atoms): 96 to 640 s each on 8 vCPUs (AMD EPYC).", "HSE06 band edges of the host in our DFT code (2 atoms): 6 s on 16 vCPUs (AMD EPYC).", "DD-RSH-CAM single point, with a search for lower states, in our DFT code (54 atoms): 255 s on 8 vCPUs (AMD EPYC).", "DD-RSH-CAM relaxation, with a search for lower states, in our DFT code, 4 runs (54 atoms): 141 to 678 s each on 8 vCPUs (AMD EPYC).", "DD-RSH-CAM band edges of the host in our DFT code (2 atoms): 6 s on 16 vCPUs (AMD EPYC).", "HSE06 single point of a reference in our DFT code, 2 runs (2 atoms): 18 to 28 s each on 8 vCPUs (AMD EPYC).", "r²SCAN+rVV10 single point, with a search for lower states, in our DFT code, 2 runs (54 atoms): 50 to 51 s each on 8 vCPUs (AMD EPYC).", "r²SCAN+rVV10 single point of a reference in our DFT code, 2 runs (2 atoms): 8 to 18 s each on 8 vCPUs (Intel Xeon)."]}